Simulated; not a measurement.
{"formula": "ZnS", "space_group": "R3m", "property": "relaxed structure and formation energy", "method": {"name": "r²SCAN", "program": "dft", "known_error": "On compounds other than oxides and halides in our tests, it missed measured formation enthalpies by 0.06 eV per atom and volumes by 1.6% on average. Its competing phases and elements may have used any of our builds. Put on one zero, their energies agreed within 0.13 meV per atom in nine of ten, but about one magnetic run in fifty ended in another state."}, "notes": ["A learned potential took the relaxation's first steps, and DFT finished it. No distortion of lower symmetry was looked for, except any that an order of spins or orbitals brings, so the crystal may be unstable against one.", "The hull is built from a list of measured and predicted phases of these elements, in the same method. Most of those were relaxed by a learned potential and then loosely by DFT, which in a few left the potential's cell as it was.", "A label such as Zn1 counts that element's sites, in the structure's order.", "The formation energy is relative to hcp Zn and orthorhombic S₈.", "The gap in r²SCAN is typically 20 to 30% too narrow, by our tests."], "values": {"formation_energy_eV_per_atom": -0.981, "energy_above_hull_meV_per_atom": 0, "cohesive_energy_eV_per_atom": 3.19, "band_gap_eV": 2.72, "gap_is_direct": true, "least_direct_gap_eV": 2.72, "density_g_per_cm3": 4.13, "volume_Å3_per_atom": 19.57, "magnetic_order": "none", "dimensions_of_bonding": 3, "is_polar": true, "nearest_neighbours_Å": {"Zn–S": 2.33}, "neighbours": {"Zn1, Zn2, Zn3, Zn4, Zn5, Zn6, Zn7, Zn8, Zn9, Zn10, Zn11, Zn12, Zn13, Zn14, Zn15, Zn16, Zn17 and Zn18": "4 S at 2.33 to 2.34 Å [ZnS₄ tetrahedron]", "S1, S2, S3, S4, S5, S6, S7, S8, S9, S10, S11, S12, S13, S14, S15, S16, S17 and S18": "4 Zn at 2.33 to 2.34 Å"}, "shortest_distances_of_other_pairs_Å": {"Zn–Zn": 3.81}, "lowest_mixture_of_other_formulas": [{"formula": "ZnS2", "space_group": "Pa-3", "share_of_atoms": 0.75, "formation_energy_eV_per_atom": -0.51, "structure_is_from": "the Materials Project"}, {"formula": "Zn", "share_of_atoms": 0.25}], "energy_above_that_mixture_meV_per_atom": -599}, "measured": ["Measured on ZnS (zincblende, F-43m): band gap 3.68 eV (300 K).", "Measured on ZnS (zincblende, F-43m): band gap 3.54 eV (300 K, direct).", "Measured on ZnS (phase not stated): band gap 3.6 eV (bulk).", "Measured on ZnS (β, F-43m): band gap 3.6 eV (0 K).", "Measured on ZnS (phase not stated): band gap 3.54 eV (300 K, direct).", "Measured on ZnS (sphalerite, F-43m): band gap 3.6 eV (at Γ).", "Measured on ZnS (sphalerite, F-43m): cohesive energy 3.17 eV per atom.", "Measured on ZnS (phase not stated): cohesive energy 602 kJ/mol (heats of formation).", "Measured on ZnS (zincblende, F-43m): cohesive energy 3.11 eV per atom.", "Measured on ZnS (wurtzite, P63mc): density 4 g/cm³ (specific gravity).", "Measured on ZnS (hexagonal, P63mc): density 4.09 g/cm³.", "Measured on ZnS (α, wurtzite, P63mc): density 4.08 g/cm³.", "Measured on ZnS (zinc blende, F-43m): formation enthalpy -49.2 kcal/mol (298 K).", "Measured on ZnS (zincblende, F-43m): formation enthalpy -205 kJ/mol (298 K).", "Measured on ZnS (zinc blende, F-43m): formation enthalpy -49.2 kcal/mol, or -1.07 eV/atom (298 K).", "Measured: volume 19.78 Å³/atom (diffraction)."], "structure": {"cell": {"a": 3.81, "c": 168.143}, "sites": [["Zn", "3a", 0, 0, 0], ["Zn", "3a", 0, 0, 0.0371], ["Zn", "3a", 0, 0, 0.0741], ["Zn", "3a", 0, 0, 0.1297], ["Zn", "3a", 0, 0, 0.1852], ["Zn", "3a", 0, 0, 0.2407], ["Zn", "3a", 0, 0, 0.2963], ["Zn", "3a", 0, 0, 0.3519], ["Zn", "3a", 0, 0, 0.426], ["Zn", "3a", 0, 0, 0.5], ["Zn", "3a", 0, 0, 0.5556], ["Zn", "3a", 0, 0, 0.6111], ["Zn", "3a", 0, 0, 0.6482], ["Zn", "3a", 0, 0, 0.7223], ["Zn", "3a", 0, 0, 0.7778], ["Zn", "3a", 0, 0, 0.8149], ["Zn", "3a", 0, 0, 0.8704], ["Zn", "3a", 0, 0, 0.9259], ["S", "3a", 0, 0, 0.0232], ["S", "3a", 0, 0, 0.0603], ["S", "3a", 0, 0, 0.1158], ["S", "3a", 0, 0, 0.1713], ["S", "3a", 0, 0, 0.2269], ["S", "3a", 0, 0, 0.2824], ["S", "3a", 0, 0, 0.338], ["S", "3a", 0, 0, 0.4121], ["S", "3a", 0, 0, 0.4862], ["S", "3a", 0, 0, 0.5417], ["S", "3a", 0, 0, 0.5972], ["S", "3a", 0, 0, 0.6343], ["S", "3a", 0, 0, 0.7084], ["S", "3a", 0, 0, 0.7639], ["S", "3a", 0, 0, 0.801], ["S", "3a", 0, 0, 0.8565], ["S", "3a", 0, 0, 0.912], ["S", "3a", 0, 0, 0.9861]], "relaxed_in": "r²SCAN", "before_relaxation": {"source": "a calculated one from the Materials Project", "space_group": "R3m", "cell": {"a": 3.876, "c": 169.514}, "sites": [["Zn", "3a", 0, 0, 0], ["Zn", "3a", 0, 0, 0.037], ["Zn", "3a", 0, 0, 0.0741], ["Zn", "3a", 0, 0, 0.1296], ["Zn", "3a", 0, 0, 0.1852], ["Zn", "3a", 0, 0, 0.2407], ["Zn", "3a", 0, 0, 0.2963], ["Zn", "3a", 0, 0, 0.3519], ["Zn", "3a", 0, 0, 0.4259], ["Zn", "3a", 0, 0, 0.5], ["Zn", "3a", 0, 0, 0.5556], ["Zn", "3a", 0, 0, 0.6111], ["Zn", "3a", 0, 0, 0.6482], ["Zn", "3a", 0, 0, 0.7222], ["Zn", "3a", 0, 0, 0.7778], ["Zn", "3a", 0, 0, 0.8148], ["Zn", "3a", 0, 0, 0.8704], ["Zn", "3a", 0, 0, 0.9259], ["S", "3a", 0, 0, 0.0232], ["S", "3a", 0, 0, 0.0602], ["S", "3a", 0, 0, 0.1158], ["S", "3a", 0, 0, 0.1713], ["S", "3a", 0, 0, 0.2269], ["S", "3a", 0, 0, 0.2824], ["S", "3a", 0, 0, 0.338], ["S", "3a", 0, 0, 0.4121], ["S", "3a", 0, 0, 0.4861], ["S", "3a", 0, 0, 0.5417], ["S", "3a", 0, 0, 0.5972], ["S", "3a", 0, 0, 0.6343], ["S", "3a", 0, 0, 0.7084], ["S", "3a", 0, 0, 0.7639], ["S", "3a", 0, 0, 0.801], ["S", "3a", 0, 0, 0.8565], ["S", "3a", 0, 0, 0.9121], ["S", "3a", 0, 0, 0.9861]]}}, "notes_on_the_results": {"notes": ["Through its 4 S, each Zn shares corners with 12 Zn (Zn–S–Zn 109 to 110°).", "Another structure of this formula, a measured one (COD 9000107) in space group F-43m, lies 1 meV per atom below the crystal, which counts as a tie, and has nearly the same volume.", "No moments survive from a start with parallel spins.", "The band gap is direct, at Γ."]}, "run_times": {"relaxation_and_ground_state": ["The learned potential PET-MAD, first guess at the structure, which DFT may not use (36 atoms): 14 s on 4 vCPUs (AMD EPYC).", "r²SCAN single point, 2 runs (36 atoms): 16 s (49 k-points, spin-polarised) and 24 s (100 k-points) on 16 vCPUs.", "r²SCAN relaxation (36 atoms, 49 k-points, 4 steps): 26 s on 16 vCPUs (Intel Xeon).", "r²SCAN single point with band energies, 2 runs (36 atoms, 49 k-points): 21 s (bands at 6 k-points) and 42 s (bands at 24 k-points) on 16 vCPUs (Intel Xeon).", "Together these used 35 vCPU-minutes."]}}